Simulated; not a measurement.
{"formula": "TiRhIrZn", "space_group": "F-43m", "property": "orbital make-up of the electronic states", "method": {"name": "r²SCAN, with Löwdin's projections of the states", "program": "our DFT code", "known_error": "In our tests on 61 crystals, our DFT code and VASP agreed within 0.05 eV on a centre and 1 point on a share nine times in ten, but another choice of orbitals often changes a share by 10 to 60% of itself, and typically moves a centre by 0.1 eV, or by 0.3 for an early metal's d and 0.7 for a metal's p."}, "notes": ["Our DFT code projects the states on free atoms' orbitals, made orthogonal by Löwdin's method, and our own script averages over energy, so counts and shares are approximate.", "A shell's centre is the mean energy of the middle 80% of its filled states, over all its element's atoms, and its marks are the means around their 10% and 90% points. Its count includes its share of the bonds, so a formally empty shell has one too.", "In our tests against measurement (in arXiv:1505.05245 and arXiv:2007.11150), r²SCAN put the d states of Zn and Cd 1.6 to 3.2 eV too high.", "Energies are from the Fermi level, and states are counted down to −12 eV, or −17 for Ti 3d and Zn 3d. A shell may have gaps between its marks, so its centre is a mean and needn't be a level. Weight in a distant band can pull a mark far out, and the centre too.", "Densities of states are of both spins, and are converged to about 5%, except beside narrow peaks and in dips. Those at the Fermi level are averaged over about 0.1 eV, so beside a steep edge they take in its tail.", "The rest of the states lies in shells that aren't named, such as most elements' outer s, or in no orbital, as between the atoms. Most metals' empty p shells aren't projected on, so their neighbours' counts and shares take in part of that weight.", "These states are calculated without spin–orbit coupling, which would split Ir 5d."], "values": {"filled_shells": {"Ti 3d": {"electrons_per_atom": 2.8, "centre_eV": -3.12, "lower_mark_eV": -5.7, "upper_mark_eV": -1.0}, "Rh 4d": {"electrons_per_atom": 8.4, "centre_eV": -3.25, "lower_mark_eV": -5.5, "upper_mark_eV": -1.7}, "Ir 5d": {"electrons_per_atom": 8.2, "centre_eV": -3.41, "lower_mark_eV": -5.7, "upper_mark_eV": -1.7}, "Zn 3d": {"electrons_per_atom": 10.0, "centre_eV": -7.46, "lower_mark_eV": -7.7, "upper_mark_eV": -6.4}}, "states_at_the_fermi_level_per_eV_per_atom": 0.092, "mean_states_per_eV_per_atom_in_ranges_from_the_fermi_level": {"−1.5 to 0 eV": 0.37, "−0.3 to 0 eV": 0.06, "0 to 0.3 eV": 0.26, "0 to 1.5 eV": 0.81}, "shares_at_the_fermi_level_percent": {"Rh 4d": 33, "Ir 5d": 30, "Ti 3d": 26, "Zn 3d": 1, "the rest": 11}, "states_at_the_fermi_level_per_eV_per_atom_of_its_element": {"Ti 3d": 0.096, "Rh 4d": 0.12, "Ir 5d": 0.11, "Zn 3d": 0.002}}, "structure": {"cell": {"a": 6.064}, "sites": [["Ti", "4a", 0, 0, 0], ["Rh", "4c", 0.25, 0.25, 0.25], ["Ir", "4d", 0.75, 0.75, 0.75], ["Zn", "4b", 0.5, 0.5, 0.5]], "relaxed_in": "r²SCAN", "starting_structure": "a calculated one from the Open Quantum Materials Database"}, "ground_state": {"method": "r²SCAN", "program": "our DFT code", "energy_above_hull_meV_per_atom": 0, "magnetic_order": "none"}, "notes_on_the_results": {"notes": ["Within 1.5 eV of the Fermi level the density of states, per eV and atom and averaged over about 0.1 eV, is highest (1.37) at +1.10 eV. Within 1.5 eV of the Fermi level it is lowest (0.055) at −0.15 eV."]}, "run_times": {"this_property": ["Our DFT code, r²SCAN single point with density of states (4 atoms, 10×10×10 k-mesh, 19×19×19 k-mesh for the density of states): 20 s on 4 vCPUs (AMD EPYC)."]}}